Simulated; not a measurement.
{"formula": "SiC", "space_group": "F-43m", "property": "sound speeds, the Debye temperature, and rough estimates of the thermal conductivity", "method": {"name": "Christoffel's equation for sound, starting from the crystal as relaxed in rVV10", "program": "VASP 6.6.1", "run_in": "rVV10", "by_quantity": ["Debye temperature, longitudinal speed of sound, transverse speed of sound: rVV10, from the elastic constants"], "in_general": "The elastic constants, from strained cells in the ground state's own method, give the speeds and the Debye temperature. Cahill's model gives the conductivity of a glass, and Slack's formula a rough one for the crystal, with no scattering calculated and the anharmonicity guessed from Poisson's ratio. In our test on 51 measured crystals, with r²SCAN's elastic constants, Slack's was typically off by a factor of 2.6, either way. The ground state's own program gives the stresses. Our own scripts fit the elastic constants to them, and apply the published formulas."}, "values": {"longitudinal_sound_speed_of_a_polycrystal_in_km/s": 12.07, "shear_sound_speed_of_a_polycrystal_in_km/s": 7.76, "Debye_mean_of_the_sound_speeds_in_km/s": 8.45, "highest_sound_speed_in_any_direction_in_km/s": 12.94, "lowest_sound_speed_in_any_direction_in_km/s": 6.49, "acoustic_impedance_of_a_polycrystal_in_MRayl": 37.9, "Debye_temperature_from_the_elastic_constants_in_K": 1145, "least_lattice_thermal_conductivity_at_300_K_by_Cahill's_model_in_W/(m_K)": 1.7, "lattice_thermal_conductivity_at_300_K_by_Slack's_formula_in_W/(m_K)": 380.8}, "structure": {"cell": {"a": 4.394}, "sites": [["Si", "4a", 0, 0, 0], ["C", "4c", 0.25, 0.25, 0.25]], "relaxed_in": "rVV10", "starting_structure": "a measured one from the Crystallography Open Database"}, "notes_on_the_results": {"notes": ["Sound, from the elastic constants by VASP's rVV10: in a polycrystal 12.07 km/s lengthwise and 7.76 in shear, from a bulk modulus of 206 GPa, a shear modulus of 189 GPa and a density of 3.14 g/cm³. Its acoustic impedance is 37.9 MRayl.", "The three waves' speeds in km/s are 11.03, 8.74 and 8.74 along a. Over all directions they range from 6.49 to 12.94.", "Debye temperature: 1145 K, from a mean speed of 8.45 km/s, which is over the single crystal's directions and weights the slowest waves most.", "Cahill's model gives 1.70 W/(m K) at 300 K for the conductivity that its lattice would have as a glass, which is roughly the least that it could have.", "Slack's formula gives 380 W/(m K) at 300 K, for 2 atoms in the primitive cell and a Grüneisen parameter of 1.11, which is only guessed from Poisson's ratio, 0.15. No scattering of phonons was calculated."]}, "run_times": {"this_calculation": ["The learned potential PET-OMat, finite-difference Hessian to precondition DFT's relaxation, 2 runs (2 atoms): 8 to 9 s each on 4 vCPUs (AMD EPYC).", "VASP, rVV10 relaxation in a fixed cell for the elastic constants, 2 runs (2 atoms, 10×10×10 k-mesh, 2 steps): 16 to 24 s each on 16 vCPUs (AMD EPYC).", "Together these used 12 vCPU-minutes."]}}